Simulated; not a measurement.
{"series": "Rh(acac)(cod)* + O* → Rh(cyclo[CH2CH2CHCHCH2CHCHCH])(acac)* + OH* (acac is acetylacetonate, C5H7O2) (cod is 1,5-cyclooctadiene, C8H12) on Rh(111)", "what_changes": "the layer that covers the face", "about": "These values are gathered from the members' own records, and the series may have further members that aren't given here. A pair of members is compared in the methods that have both. The methods disagree on it if two put it in opposite orders, each by more than any stated margin, and it's otherwise too close to tell if one is within that margin. Signs are counted likewise. A percentage is null where the mean size is within the margin. Agreement between methods doesn't show that they're right.", "quantities": [{"quantity": "the top above the reactants, in eV", "methods_and_checks": ["Plane-wave PAW DFT. rev-vdW-DF2 made the structures and vibrations, from starts that learned potentials proposed, and r²SCAN+rVV10, optB88-vdW and RPBE are single points on those structures. optB88-vdW is close kin to rev-vdW-DF2, so their agreement shows little. RPBE has no dispersion, so it binds large fragments too weakly, to the slab and to each other. A star marks what is adsorbed. Energies are electronic, with no zero-point energy unless they say so. PET-MAD ran with D3 dispersion. A covered cell keeps its whole layer, and no barrier to getting through that is counted. Against 15 barriers of small molecules on Ru, Rh, Ir and NiAl, derived from measurements (three are those of functionals that match molecular beams, one of them RPBE), the mean absolute error was 0.41 eV (46% of the mean size) in rev-vdW-DF2, 0.50 (55%) in r²SCAN+rVV10, 0.35 (39%) in optB88-vdW and 0.16 (18%) in RPBE. On average rev-vdW-DF2 put the 7 from the gas 0.56 eV (77%) too low, the 5 splittings on the surface 0.29 eV (31%) too low and the 3 recombinations 0.28 eV (22%) too high. In rev-vdW-DF2, 29 differences between them of over 0.2 eV (0.87 on average) were 58% off, and 86% had the right sign. So rev-vdW-DF2 missed our pass mark (0.2 eV and 25%, with differences under 50% off and 85% right in sign). RPBE met it. Trends between faces are barely tested. No measured case had a halogen, a precursor or a large ligand, or was on Mo or a silicide. That check is of clean faces. Among spectators only two values were checked, water's binding among O on Ru and CO's barrier to burning among O on Rh (with 0.44 of a layer, against the measured 0.5), and the mean absolute error was 0.18 eV (20% of the mean size) in rev-vdW-DF2, 0.33 (37%) in r²SCAN+rVV10, 0.18 (21%) in optB88-vdW and 0.27 (30%) in RPBE. These are too few for a pass."], "members": [{"member": "none", "rev-vdW-DF2": 1.66, "r²SCAN+rVV10": 1.71, "optB88-vdW": 1.83, "RPBE": 2.07}, {"member": "O*, 8 in the cell, or 5.1 a nm²", "rev-vdW-DF2": 1.23, "r²SCAN+rVV10": 1.33, "optB88-vdW": 1.24, "RPBE": 1.16}, {"member": "O*, 12 in the cell, or 7.6 a nm²", "note": "Its own record lists doubts. ", "rev-vdW-DF2": 1.82, "r²SCAN+rVV10": 1.95, "optB88-vdW": 1.91, "RPBE": 2.11}], "agreement": {"margin": 0.05, "all methods but RPBE": {"on_each_member's_sign": {"agree": 3, "disagree": 0}, "on_each_pair's_order": {"agree": 3, "disagree": 0}}, "all methods": {"on_each_member's_sign": {"agree": 3, "disagree": 0}, "on_each_pair's_order": {"agree": 2, "disagree": 0, "too_close_to_tell": 1}}, "r²SCAN+rVV10 against rev-vdW-DF2": {"on_each_member's_sign": {"agree": 3, "disagree": 0}, "on_each_pair's_order": {"agree": 3, "disagree": 0}, "mean_difference": 0.0933, "mean_absolute_difference_as_percent_of_the_mean_size": 5.9, "mean_absolute_difference_in_changes_between_members_as_percent_of_their_mean_size": 13.6}, "optB88-vdW against rev-vdW-DF2": {"on_each_member's_sign": {"agree": 3, "disagree": 0}, "on_each_pair's_order": {"agree": 3, "disagree": 0}, "mean_difference": 0.09, "mean_absolute_difference_as_percent_of_the_mean_size": 5.7, "mean_absolute_difference_in_changes_between_members_as_percent_of_their_mean_size": 27.1}, "RPBE against rev-vdW-DF2": {"on_each_member's_sign": {"agree": 3, "disagree": 0}, "on_each_pair's_order": {"agree": 2, "disagree": 0, "too_close_to_tell": 1}, "mean_difference": 0.21, "mean_absolute_difference_as_percent_of_the_mean_size": 16.3, "mean_absolute_difference_in_changes_between_members_as_percent_of_their_mean_size": 81.4}}}]}